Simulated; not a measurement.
{"formula": "K3Ce2USe6", "space_group": "C2/m", "property": "Bader charges", "method": {"name": "r²SCAN+rVV10, with Bader's analysis of the density", "program": "our DFT code", "known_error": "In our tests on over 100 crystals, our DFT code's and VASP's mean charges of an element differed by 0.01 e in the median, and by about 0.3 e at most, in perchlorates, where our DFT code's match a calculation with all the electrons."}, "notes": ["A Bader charge is not an oxidation state: in a salt it's usually smaller, and in an alloy it also counts how the atoms share the space.", "Our own script averages the atoms' charges, and gives any maximum of the density on a bond between two like atoms of a non-metal or metalloid to those atoms.", "The values leave out spin–orbit coupling.", "The remaining notes are on the crystal's structure and ground state.", "r²SCAN leaves the 4f electron of trivalent Ce at the Fermi level, which can make an insulator a metal. A partly filled 4f shell has several states in r²SCAN, and a calculation can end in one that is up to 0.1 eV per atom above the lowest.", "A partly filled 5f shell has several states in r²SCAN, and a calculation can end in one that is up to 0.1 eV per atom above the lowest, with another gap and another ranking of the magnetic orders.", "The ground state's moments on uranium are the spins alone, without the orbital moments that spin–orbit coupling brings. The real moments on uranium, and their order, may be quite different, or they may vanish.", "r²SCAN puts the filled 5f levels of uranium too high and the empty ones too low, so the real gap may be much wider than r²SCAN's.", "r²SCAN+rVV10 can choose the wrong magnetic order, or give one to a crystal that really has none."], "caution": "The crystal's structure or ground state is in some doubt; see the notes after the results.", "structure": {"cell": {"a": 7.538, "b": 13.056, "c": 7.953, "beta": 108.42}, "sites": [["K", "2a", 0, 0, 0], ["K", "4g", 0, 0.3326, 0], ["Ce", "4h", 0, 0.1666, 0.5], ["U", "2d", 0, 0.5, 0.5], ["Se", "4i", 0.2406, 0, 0.7139], ["Se", "8j", 0.2366, 0.3346, 0.7137]], "relaxed_in": "r²SCAN+rVV10", "starting_structure": "a calculated one from the Alexandria database"}, "values": {"mean_charges_e": {"K": 0.8, "Ce": 1.8, "U": 1.86, "Se": -1.31}, "mean_basin_volumes_Å3": {"K": 21.6, "Ce": 21.6, "U": 22.9, "Se": 40.0}}, "ground_state": {"method": "r²SCAN+rVV10", "program": "our DFT code", "energy_above_hull_meV_per_atom": 0, "magnetic_order": "ferromagnetic", "kind_of_order_is_decided_in_this_method": false}, "notes_on_the_results": {"notes": ["The remaining notes are on the crystal's structure and ground state.", "The magnetic order is undecided, since the lowest states are too close to rank with confidence.", "The gap depends on the order: in r²SCAN+rVV10 and on the same k-points, another state, with opposed spins and no net moment, has a gap that is 0.09 eV wider."]}, "run_times": {"this_property": ["Our DFT code, r²SCAN+rVV10 single point with Bader charges (12 atoms, 160 k-points, spin-polarised): 4.6 min on 16 vCPUs (AMD EPYC)."]}}